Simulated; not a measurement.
{"series": "elimination from an adsorbed fragment, as the face changes (reaction: GeH₃* → GeH* + H₂(g); crystal: Si; cover of the other sites: H; site's atoms: Ge and Ge)", "what_changes": "the face", "about": "These values are gathered from the members' own records, and the series may have further members that aren't given here. A pair of members is compared in the methods that have both. The methods disagree on it if two put it in opposite orders, each by more than any stated margin, and it's otherwise too close to tell if one is within that margin. Signs are counted likewise. A percentage is null where the mean size is within the margin. Agreement between methods doesn't show that they're right.", "quantities": [{"quantity": "the barrier from the lowest earlier minimum on the surface to the saddle, in eV", "methods_and_checks": ["Plane-wave PAW DFT on slabs in the DFT code, with no zero-point terms. A learned potential proposed the structures, r²SCAN+rVV10 converged them, and any other method is a single point on those. This sort of step hasn't been checked against measurements. Where 17 of our saddles' energies from the gas were set against experiments, mostly for small molecules on silicon and metals, r²SCAN+rVV10 was off by 0.38 eV on average (70% of their mean size), and too low in 16. On the same structures the error was 0.30 eV (55%) in rev-vdW-DF2, 0.28 eV (51%) in RPBE. RPBE has no dispersion term, so can put a state that dispersion binds, as it does a large adsorbed molecule, far too high. The methods' agreement is therefore also counted without it. A value “on a cluster” is a hybrid's on the slab, corrected to the named method on a cluster that is cut from it, and so isn't independent of that hybrid's."], "members": [{"member": "(001)-2×1, at the two atoms of one dimer (Ge–GeH₃ and Ge–H)", "note": "Its own record lists a doubt. In its lowest product a fragment is also bonded to a further atom of the surface, and other members may have missed such a form.", "r²SCAN+rVV10": 1.84, "CCSD(T) on a cluster": 2.0, "HSE06-D3(BJ)": 1.92, "rev-vdW-DF2": 1.7, "RPBE": 1.81, "ωB97M-V": 2.01}, {"member": "(110), at two bonded surface atoms (Ge–GeH₃ and Ge–H)", "note": "Its own record lists a doubt.", "r²SCAN+rVV10": 1.75, "CCSD(T) on a cluster": 1.93, "HSE06-D3(BJ)": 1.79, "rev-vdW-DF2": 1.56, "RPBE": 1.61, "ωB97M-V": 1.89}], "agreement": {"margin": 0.03, "all methods but CCSD(T) on a cluster and RPBE": {"on_each_member's_sign": {"agree": 2, "disagree": 0}, "on_each_pair's_order": {"agree": 1, "disagree": 0}}, "all methods": {"on_each_member's_sign": {"agree": 2, "disagree": 0}, "on_each_pair's_order": {"agree": 1, "disagree": 0}}, "HSE06-D3(BJ) against r²SCAN+rVV10": {"on_each_member's_sign": {"agree": 2, "disagree": 0}, "on_each_pair's_order": {"agree": 1, "disagree": 0}, "mean_difference": 0.06, "mean_absolute_difference_as_percent_of_the_mean_size": 3.3, "mean_absolute_difference_in_changes_between_members_as_percent_of_their_mean_size": 44.4}, "rev-vdW-DF2 against r²SCAN+rVV10": {"on_each_member's_sign": {"agree": 2, "disagree": 0}, "on_each_pair's_order": {"agree": 1, "disagree": 0}, "mean_difference": -0.165, "mean_absolute_difference_as_percent_of_the_mean_size": 9.2, "mean_absolute_difference_in_changes_between_members_as_percent_of_their_mean_size": 55.6}, "ωB97M-V against r²SCAN+rVV10": {"on_each_member's_sign": {"agree": 2, "disagree": 0}, "on_each_pair's_order": {"agree": 1, "disagree": 0}, "mean_difference": 0.155, "mean_absolute_difference_as_percent_of_the_mean_size": 8.6, "mean_absolute_difference_in_changes_between_members_as_percent_of_their_mean_size": 33.3}, "CCSD(T) on a cluster against r²SCAN+rVV10": {"on_each_member's_sign": {"agree": 2, "disagree": 0}, "on_each_pair's_order": {"agree": 1, "disagree": 0}, "mean_difference": 0.17, "mean_absolute_difference_as_percent_of_the_mean_size": 9.5, "mean_absolute_difference_in_changes_between_members_as_percent_of_their_mean_size": 22.2}, "RPBE against r²SCAN+rVV10": {"on_each_member's_sign": {"agree": 2, "disagree": 0}, "on_each_pair's_order": {"agree": 1, "disagree": 0}, "mean_difference": -0.085, "mean_absolute_difference_as_percent_of_the_mean_size": 4.7, "mean_absolute_difference_in_changes_between_members_as_percent_of_their_mean_size": 122.2}}}, {"quantity": "the largest rise on the whole way from the reactants to the products, any desorption included, in eV", "methods_and_checks": ["Plane-wave PAW DFT on slabs in the DFT code, with no zero-point terms. A learned potential proposed the structures, r²SCAN+rVV10 converged them, and any other method is a single point on those. This sort of step hasn't been checked against measurements. Where 17 of our saddles' energies from the gas were set against experiments, mostly for small molecules on silicon and metals, r²SCAN+rVV10 was off by 0.38 eV on average (70% of their mean size), and too low in 16. On the same structures the error was 0.30 eV (55%) in rev-vdW-DF2, 0.28 eV (51%) in RPBE. RPBE has no dispersion term, so can put a state that dispersion binds, as it does a large adsorbed molecule, far too high. The methods' agreement is therefore also counted without it. A value “on a cluster” is a hybrid's on the slab, corrected to the named method on a cluster that is cut from it, and so isn't independent of that hybrid's."], "members": [{"member": "(001)-2×1, at the two atoms of one dimer (Ge–GeH₃ and Ge–H)", "note": "Its own record lists a doubt. In its lowest product a fragment is also bonded to a further atom of the surface, and other members may have missed such a form.", "r²SCAN+rVV10": 1.84, "CCSD(T) on a cluster": 2.0, "HSE06-D3(BJ)": 1.92, "rev-vdW-DF2": 1.7, "RPBE": 1.81, "ωB97M-V": 2.01}, {"member": "(110), at two bonded surface atoms (Ge–GeH₃ and Ge–H)", "note": "Its own record lists a doubt.", "r²SCAN+rVV10": 1.75, "CCSD(T) on a cluster": 1.93, "HSE06-D3(BJ)": 1.79, "rev-vdW-DF2": 1.56, "RPBE": 1.61, "ωB97M-V": 1.89}], "agreement": {"margin": 0.03, "all methods but CCSD(T) on a cluster and RPBE": {"on_each_member's_sign": {"agree": 2, "disagree": 0}, "on_each_pair's_order": {"agree": 1, "disagree": 0}}, "all methods": {"on_each_member's_sign": {"agree": 2, "disagree": 0}, "on_each_pair's_order": {"agree": 1, "disagree": 0}}, "HSE06-D3(BJ) against r²SCAN+rVV10": {"on_each_member's_sign": {"agree": 2, "disagree": 0}, "on_each_pair's_order": {"agree": 1, "disagree": 0}, "mean_difference": 0.06, "mean_absolute_difference_as_percent_of_the_mean_size": 3.3, "mean_absolute_difference_in_changes_between_members_as_percent_of_their_mean_size": 44.4}, "rev-vdW-DF2 against r²SCAN+rVV10": {"on_each_member's_sign": {"agree": 2, "disagree": 0}, "on_each_pair's_order": {"agree": 1, "disagree": 0}, "mean_difference": -0.165, "mean_absolute_difference_as_percent_of_the_mean_size": 9.2, "mean_absolute_difference_in_changes_between_members_as_percent_of_their_mean_size": 55.6}, "ωB97M-V against r²SCAN+rVV10": {"on_each_member's_sign": {"agree": 2, "disagree": 0}, "on_each_pair's_order": {"agree": 1, "disagree": 0}, "mean_difference": 0.155, "mean_absolute_difference_as_percent_of_the_mean_size": 8.6, "mean_absolute_difference_in_changes_between_members_as_percent_of_their_mean_size": 33.3}, "CCSD(T) on a cluster against r²SCAN+rVV10": {"on_each_member's_sign": {"agree": 2, "disagree": 0}, "on_each_pair's_order": {"agree": 1, "disagree": 0}, "mean_difference": 0.17, "mean_absolute_difference_as_percent_of_the_mean_size": 9.5, "mean_absolute_difference_in_changes_between_members_as_percent_of_their_mean_size": 22.2}, "RPBE against r²SCAN+rVV10": {"on_each_member's_sign": {"agree": 2, "disagree": 0}, "on_each_pair's_order": {"agree": 1, "disagree": 0}, "mean_difference": -0.085, "mean_absolute_difference_as_percent_of_the_mean_size": 4.7, "mean_absolute_difference_in_changes_between_members_as_percent_of_their_mean_size": 122.2}}}, {"quantity": "the reaction energy, in eV", "methods_and_checks": ["Plane-wave PAW DFT on slabs in the DFT code, with no zero-point terms. A learned potential proposed the structures, r²SCAN+rVV10 converged them, and any other method is a single point on those. This sort of step hasn't been checked against measurements. Where 17 of our saddles' energies from the gas were set against experiments, mostly for small molecules on silicon and metals, r²SCAN+rVV10 was off by 0.38 eV on average (70% of their mean size), and too low in 16. On the same structures the error was 0.30 eV (55%) in rev-vdW-DF2, 0.28 eV (51%) in RPBE. RPBE has no dispersion term, so can put a state that dispersion binds, as it does a large adsorbed molecule, far too high. The methods' agreement is therefore also counted without it. A value “on a cluster” is a hybrid's on the slab, corrected to the named method on a cluster that is cut from it, and so isn't independent of that hybrid's."], "members": [{"member": "(001)-2×1, at the two atoms of one dimer (Ge–GeH₃ and Ge–H)", "note": "Its own record lists a doubt. In its lowest product a fragment is also bonded to a further atom of the surface, and other members may have missed such a form.", "r²SCAN+rVV10": 1.35, "HSE06-D3(BJ)": 1.35, "rev-vdW-DF2": 1.07, "RPBE": 1.13, "ωB97M-V": 1.4}, {"member": "(110), at two bonded surface atoms (Ge–GeH₃ and Ge–H)", "note": "Its own record lists a doubt.", "r²SCAN+rVV10": 1.3, "HSE06-D3(BJ)": 1.27, "rev-vdW-DF2": 0.97, "RPBE": 0.92, "ωB97M-V": 1.36}], "agreement": {"margin": 0.03, "all methods but RPBE": {"on_each_member's_sign": {"agree": 2, "disagree": 0}, "on_each_pair's_order": {"agree": 1, "disagree": 0}}, "all methods": {"on_each_member's_sign": {"agree": 2, "disagree": 0}, "on_each_pair's_order": {"agree": 1, "disagree": 0}}, "HSE06-D3(BJ) against r²SCAN+rVV10": {"on_each_member's_sign": {"agree": 2, "disagree": 0}, "on_each_pair's_order": {"agree": 1, "disagree": 0}, "mean_difference": -0.015, "mean_absolute_difference_as_percent_of_the_mean_size": 1.1, "mean_absolute_difference_in_changes_between_members_as_percent_of_their_mean_size": 60.0}, "rev-vdW-DF2 against r²SCAN+rVV10": {"on_each_member's_sign": {"agree": 2, "disagree": 0}, "on_each_pair's_order": {"agree": 1, "disagree": 0}, "mean_difference": -0.305, "mean_absolute_difference_as_percent_of_the_mean_size": 23.0, "mean_absolute_difference_in_changes_between_members_as_percent_of_their_mean_size": 100.0}, "ωB97M-V against r²SCAN+rVV10": {"on_each_member's_sign": {"agree": 2, "disagree": 0}, "on_each_pair's_order": {"agree": 1, "disagree": 0}, "mean_difference": 0.055, "mean_absolute_difference_as_percent_of_the_mean_size": 4.2, "mean_absolute_difference_in_changes_between_members_as_percent_of_their_mean_size": 20.0}, "RPBE against r²SCAN+rVV10": {"on_each_member's_sign": {"agree": 2, "disagree": 0}, "on_each_pair's_order": {"agree": 1, "disagree": 0}, "mean_difference": -0.3, "mean_absolute_difference_as_percent_of_the_mean_size": 22.6, "mean_absolute_difference_in_changes_between_members_as_percent_of_their_mean_size": 320.0}}}]}